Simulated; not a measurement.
{"formula": "BaNb2O6", "space_group": "Pbam", "property": "barrier to an ion's migration", "of": {"ion": "Ba", "charge": 2, "mechanism": "vacancy", "path": "the easiest"}, "method": {"name": "r²SCAN in a supercell, on paths from nudged elastic bands in the learned potential PET-MAD", "program": "The DFT code, with UPET 0.3.1 and ASE 3.30 for the paths", "known_error": "For doubly charged ions in crystals without moments we have compared only four barriers with measurements, which plain r²SCAN missed by 0.1 to 0.3 eV, three of them too low; the highest of those barriers is about 2.7 eV."}, "notes": ["The barrier is the least energy, above the lowest form of one isolated vacancy, at which the hops that were found join into an endless path. The energy to make the vacancy, its binding to other defects, and zero-point motion are left out.", "The supercell has 72 atoms and repeats every 9.9 Å, with the crystal's lattice held. The vacancy is made by removing Ba²⁺, against a uniform background charge, so no polaron goes with it.", "The potential's own values and the size corrections come from structures that the learned potential PET-MAD relaxed and DFT didn't. The potential was trained on r²SCAN, and has no notion of charge.", "Each energy has its own size correction, for the strain between the defect and its periodic copies, which the potential finds in a cell of 288 atoms. By a sum over point charges, the charge's interaction with its copies makes the barrier too high by about 1.0 eV divided by the static permittivity, which wasn't calculated.", "Fixed settings of the search for hops, unless a run says otherwise: BFGS relaxes the defect's forms to 0.015 eV/Å or for 150 steps, whichever comes first. A band starts with 5 to 9 images between its ends, and has springs of 1 eV/Å² and the improved tangent. FIRE moves it to 0.3 eV/Å or for 25 steps, and then, with its top image climbing and looser limits for the others, to 0.04 eV/Å or for 80 steps. A band that passes a resting place is split there. A top image that hasn't settled is then moved on its own, by BFGS. A hop is given up if its ends relax to other places, if over 0.12 eV/Å is left on its top image, or if an atom jumps over 2.2 Å between images. In a larger cell BFGS relaxes each form and saddle to 0.01 eV/Å or for 110 steps, with a saddle kept from moving along its band. Any band still running 120 minutes into the search is stopped, and so is any relaxation at 180 minutes.", "Fixed settings of DFT's correction of a hop: it takes up to 10 quasi-Newton steps, which start from the potential's force constants and move no atom over 0.2 Å. They end once the next is predicted to change the energy by under 0.02 eV, or 0.06 after the last that is allowed, and that change is added. A saddle whose first forces reach 0.15 eV/Å (rms) is also tested by a step off it, if any step is left.", "The remaining notes are on the crystal's structure and ground state.", "A measured crystal that otherwise matches it is reported with a distortion to a lower symmetry, which the calculated one lacks.", "In a wide-gap oxide of Ti, V, Nb, Ta, Mo or W, the gap in r²SCAN is typically 0 to 15% below the measured edge of absorption, by our tests."], "caution": "Some of these results are doubtful; see the notes after them.", "structure": {"cell": {"a": 6.13, "b": 10.47, "c": 3.897}, "sites": [["Ba", "2a", 0, 0, 0], ["Nb", "4h", 0.0447, 0.3483, 0.5], ["O", "4g", 0.0925, 0.3483, 0], ["O", "4h", 0.1136, 0.8048, 0.5], ["O", "4h", 0.1955, 0.5397, 0.5]], "relaxed_in": "r²SCAN", "starting_structure": "a measured one from the Crystallography Open Database"}, "values": {"barrier_eV": 3.26, "path_crosses_the_crystal": "along c", "hops_calculated_in_DFT": [{"between": "two Ba sites", "length_Å": 3.9, "direction": "along c", "saddle_above_the_lowest_form_eV": 3.26}], "neighbours_of_the_moving_ion": {"at_the_limiting_saddle": "4 O at 2.31 to 2.51 Å and 6 Nb at 3.45 to 3.94 Å", "nearest_other_atom_there": "O at 3.49 Å", "nearest_O_there_had_they_not_moved": "1.83 to 2.25 Å", "nearest_O_when_it_is_on_its_lattice_site": "10 at 2.73 to 2.96 Å"}, "size_correction_in_the_barrier_eV": -0.18, "by_the_learned_potential_alone": {"barrier_eV": 3.3, "energies_along_the_limiting_hop_without_size_correction_eV": [0.0, 0.17, 0.94, 2.5, 3.48, 2.49, 0.83, 0.16, 0.0], "limiting_hop_bows_by_Å": 0.2}}, "ground_state": {"method": "r²SCAN", "program": "dft", "energy_above_hull_meV_per_atom": 0, "magnetic_order": "none"}, "notes_on_the_results": {"notes": ["On the potential's vacancy and saddle, r²SCAN found forces of 0.14 eV/Å (rms). Relaxing them in r²SCAN moved atoms by up to 0.07 Å. That took 1 step for the vacancy and 1 step for the saddle.", "No barrier is given for all three directions, since the search in the learned potential found no path in all three directions among the hops of up to 6.3 Å that it screened. It dropped 2 of those, for lying over about 5 eV halfway or for sliding to another resting place. Longer hops weren't tried.", "The potential's own barrier is rough, as any over 3 eV is, since a potential learns few cells that are so squeezed.", "In the supercell the potential has 3.48 eV for the saddle that limits its own easiest path, and on the same structures, with no atom moved, a second potential, PET-OMat, has 3.69 eV.", "The search follows a limited number of forms and hops, and can miss a lower path. Of 3 candidate hops, 1 was followed to a saddle.", "The remaining notes are on the crystal's structure and ground state.", "The crystal's relaxation began in space group P2_1/c with 18 atoms in the primitive cell, and ended within 0.03 Å of the higher symmetry of space group Pbam."]}, "run_times": {"this_property": ["The learned potential PET-MAD, relaxations and nudged elastic bands for a vacancy's hops (71 atoms, at least 1 path, minima and saddles relaxed again with 287 atoms): 5.7 min on 16 vCPUs (AMD EPYC).", "The learned potential PET-MAD, finite-difference Hessian to precondition DFT's steps, 2 runs (71 atoms): 69 to 71 s each on 4 vCPUs (AMD EPYC).", "r²SCAN single point, 5 runs (71 atoms, 1 k-point, charged cell): 16 to 22 s each on 4 vCPUs (AMD EPYC), summing to 99 s.", "Together these used 1.8 vCPU-hours."]}}